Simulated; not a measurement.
{"formula": "Fe5O7", "space_group": "C2/m", "property": "surface energy and work function", "of": {"face": "(2 0 1)", "termination": "half a plane of O, with FeO at 0.47 Å beneath it as cut"}, "method": {"name": "r²SCAN on a slab", "program": "dft", "known_error": "In our r²SCAN tests on four faces of Fe and Ni, work functions were 0.25 to 1.0 eV too low, and Fe's mean surface energy matched measurement; other magnets' are untested."}, "notes": ["Those differ slightly, which adds to the error of any difference between the runs, and can by itself fail a check.", "The slab was started in the crystal's magnetic order, and no other was tried at the face.", "The surface stress is rough: in our test on one face of a metal, it went from 0.8 to 1.9 N/m with the mesh and the thickness.", "The moments are sizes, for each element's outermost atoms, however deep those lie. Each is within a sphere whose radius is about 0.4 of its atom's shortest bond, so a change in that bond at the face changes the value by that alone.", "The cut leaves half of one plane on each side, and a face that ends in a whole plane can have very different values.", "The cut breaks 25.8 Fe–O (1.97 to 2.10 Å) bonds per nm², for the two new faces together.", "The slab's atoms weren't shaken in DFT, so any distortion that orders the orbitals at the face may have been missed. In our tests with a U on six faces whose ions have a choice of orbitals, shaking lowered two surface energies, by 12 and 23%.", "The slab is bare and stoichiometric. A learned potential (PET-OMat) chose its cut and starting positions, from which r²SCAN relaxed it, with its middle held. A reconstruction may have been missed, and no other thickness was tried.", "The remaining notes are on the crystal's structure and ground state.", "A non-collinear magnetic order, of which none was calculated, may be lower.", "Without a U, r²SCAN can turn an insulating oxide or halide with moments into a metal.", "r²SCAN can give a metal moments that are too large, or that the real one lacks, and can choose the wrong order."], "caution": "Some of these results are doubtful; see the notes after them.", "structure": {"cell": {"a": 9.689, "b": 2.797, "c": 8.736, "beta": 105.69}, "sites": [["Fe", "2a", 0, 0, 0], ["Fe", "4i", 0.1068, 0, 0.4128], ["Fe", "4i", 0.2999, 0, 0.1951], ["O", "2d", 0, 0.5, 0.5], ["O", "4i", 0.0467, 0, 0.7888], ["O", "4i", 0.259, 0, 0.6393], ["O", "4i", 0.3431, 0, 0.9407]], "relaxed_in": "r²SCAN", "starting_structure": "a calculated one from the Materials Project", "slab": {"atoms": 72, "thickness_A": 11.0, "surface_cell": {"a": 2.8, "b": 22.15, "gamma": 90.0}}}, "values": {"surface_energy_J_per_m2": 1.42, "work_function_eV": 5.55, "tensile_surface_stress_averaged_over_directions_N_per_m": -1.6, "outer_atoms_move_out_from_slab_middle_A": {"O": 0.36}, "moment_within_spheres_of_topmost_atoms_μB": {"Fe": {"least": 3.01, "greatest": 3.42}}, "their_moment_within_spheres_in_the_crystal_μB": {"Fe": 3.66}}, "ground_state": {"method": "r²SCAN", "program": "dft", "energy_above_hull_meV_per_atom": 131, "magnetic_order": "antiferromagnetic", "kind_of_order_is_decided_in_this_method": false}, "notes_on_the_results": {"notes": ["Relaxing moves O atoms by up to 1.2 Å, so the values are of a face that has rearranged, and may no longer end as it was cut.", "Relaxed in a learned potential, the crystal itself gains a little by distorting, which may have lowered this surface energy by up to 0.08 J/m².", "In r²SCAN+U (U = 2.5 eV on Fe) the crystal has a gap of 0.45 eV. Here it's relaxed and cut without the U, which our slabs keep only for closed shells, or for magnets with a clear gap. The slab's d or f electrons may still have settled in other orbitals than the crystal's, which isn't checked directly.", "Another cut of this face gives 1.44 J/m², as the mean of its two sides.", "The remaining notes are on the crystal's structure and ground state.", "The magnetic order is undecided, since the lowest states are too close to rank with confidence."]}, "run_times": {"this_property": ["The learned potential PET-OMat, first guess at the structure, which DFT may not use (24 atoms): 10 s on 4 vCPUs (AMD EPYC).", "The learned potential PET-OMat, screening and relaxations of candidate slabs, 5 runs: from 2.7 min (at most 96 atoms, 1 face) to 8.9 min (at most 96 atoms, 10 faces) on 16 vCPUs (AMD EPYC), summing to 22 min.", "r²SCAN relaxation in a fixed cell, 4 runs (26 k-points, spin-polarised, cell with vacuum): from 4.4 min (96 atoms, 8 steps) to 13 min (72 atoms, 11 steps) on 16 vCPUs (AMD EPYC), summing to 31 min.", "r²SCAN single point, 7 runs (spin-polarised): from 84 s (24 atoms, 960 k-points) to 6.2 min (72 atoms, 60 k-points, cell with vacuum) on 16 vCPUs (AMD EPYC), summing to 22 min.", "r²SCAN relaxation in a fixed cell (72 atoms, 26 k-points, spin-polarised, cell with vacuum, 11 steps): 2.6 h on 16 vCPUs (AMD EPYC).", "r²SCAN single point (72 atoms, 60 k-points, spin-polarised, cell with vacuum): 65 min on 16 vCPUs (AMD EPYC).", "Together these used 78 vCPU-hours.", "These runs were for 5 cuts of its faces together."]}}